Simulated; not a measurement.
{"formula": "Pb2ScPaS6", "space_group": "R3", "property": "band gap", "method": {"name": "HSE06, without phonons or spin–orbit coupling, but for the values that name the coupling", "program": "dft", "known_error": "In our three tests on gaps that end in an empty f level, HSE06 without spin–orbit coupling lay 0 to 1.1 eV above the measured optical gap."}, "notes": ["HSE06's band edges were sought on its k-mesh, at points where the ground state's bands lie at or near their edges, and where its own levels pointed to a narrower gap. So a place that symmetry doesn't fix is usually taken from those bands, and is only rough.", "The change that spin–orbit coupling makes to the gap is from HSE06 made self-consistent with it.", "Coordinates of k are in the reciprocal axes of the conventional cell.", "The remaining notes are on the crystal's structure and ground state.", "Few compounds of Pa have been made, so a missing competing phase is likelier than usual."], "structure": {"cell": {"a": 7.06, "c": 17.6}, "sites": [["Pb", "3a", 0, 0, 0], ["Pb", "3a", 0, 0, 0.4978], ["Sc", "3a", 0, 0, 0.2119], ["Pa", "3a", 0, 0, 0.7106], ["S", "9b", 0.0735, 0.3405, 0.2864], ["S", "9b", 0.079, 0.7311, 0.7887]], "relaxed_in": "r²SCAN+rVV10", "starting_structure": "a calculated one from the Alexandria database"}, "values": {"band_gap_eV": 2.4, "gap_type": "indirect", "valence_top_at": "near k = (0.2, −0.07, 0.06)", "conduction_bottom_at": "zone-boundary point k = (0.5, 0, 0.5)", "least_direct_gap_eV": 2.66, "least_direct_gap_at": "near k = (0.25, −0.14, 0.06)", "band_gap_with_spin_orbit_eV": 2.23, "least_direct_gap_with_spin_orbit_eV": 2.44}, "ground_state": {"method": "r²SCAN+rVV10", "program": "dft", "energy_above_hull_meV_per_atom": 36, "band_gap_eV": 1.69, "band_gap_with_spin_orbit_eV": 1.48, "magnetic_order": "none"}, "run_times": {"this_property": ["HSE06 single point with band energies, 2 runs (10 atoms, bands at 4 k-points): 43 s (16 k-points) and 1.7 min (50 k-points) on 16 vCPUs (Intel Xeon).", "HSE06+SOC single point with band energies (10 atoms, 16 k-points, bands at 4 k-points): 3.5 min on 16 vCPUs (Intel Xeon).", "Together these used 94 vCPU-minutes."]}}